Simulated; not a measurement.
{"formula": "Cu6SnO8", "space_group": "Fm-3m", "property": "phonon spectrum", "method": {"name": "harmonic phonons by finite displacements in r²SCAN", "program": "The DFT code for the forces and phonopy 4.13 for the dynamical matrices, with our own scripts for the force constants, their interpolation and the sums", "known_error": "In our tests of r²SCAN on magnetic insulators, mostly with a U, the highest optical frequency at Γ, without any longitudinal shift, was typically 1% from the measured one and at worst 35% (17 crystals), and the entropy, which lacks the spins' part, up to 22% too low (4). Those tests had phonopy's usual interpolation, and not this one, which hasn't been tested against measurement. It's least sure for the softest sound waves, which it can make too stiff or too soft, and so for the displacements, above all in layers, chains or molecules."}, "notes": ["The force constants are from frozen waves at 4 distinct wavevectors, on a superlattice that is at least 12 Å across.", "Its magnetic state has less symmetry than its space group, as has any distortion that comes with it, which can split modes, and where it makes two kinds of one named point, the softer is listed.", "The LO–TO splitting is from Born charges and ε∞ found by perturbation theory with PBEsol+U, on the crystal as relaxed in PBEsol+U, with a U of 7 eV on Cu, so the longitudinal modes and the highest frequency are less sure than the rest.", "The optical frequencies at Γ are without the shift of the longitudinal modes.", "The sums over the modes are given whether or not the crystal survives to each temperature, and leave out anharmonicity, thermal expansion and the spins' part.", "An instability between the calculated wavevectors could be missed, as could a weak one to a uniform strain.", "The Debye temperature is that of a Debye spectrum with the same mean frequency, and can lie far from the usual one, which rests on the sound waves.", "The values leave out spin–orbit coupling.", "The remaining notes are on the crystal's structure and ground state.", "r²SCAN can choose the wrong magnetic order, or give one to a crystal that really has none."], "caution": "The crystal's structure or ground state is in some doubt; see the notes after the results.", "values": {"has_imaginary_modes": false, "highest_frequency_cm-1": 622, "optical_frequencies_at_gamma_cm-1": [92, 112, 139, 139, 141, 151, 151, 151, 200, 204, 204, 226, 226, 226, 302, 323, 323, 323, 365, 374, 374, 391, 391, 395, 425, 465, 468, 468, 502, 504, 510, 512, 512, 556, 575, 575, 585, 587, 587, 589, 596, 596], "highest_longitudinal_frequency_at_gamma_cm-1": 622, "frequencies_at_zone_boundary_cm-1": {"L": [69, 72, 104, 107, 134, 144, 148, 148, 157, 158, 173, 177, 186, 187, 220, 221, 223, 253, 287, 288, 310, 325, 389, 391, 412, 417, 423, 460, 460, 467, 479, 483, 499, 536, 541, 541, 556, 565, 571, 574, 577, 578, 588, 600, 602], "X": [87, 89, 110, 126, 127, 139, 147, 148, 149, 149, 154, 159, 182, 198, 231, 251, 252, 253, 266, 267, 278, 303, 374, 404, 409, 437, 439, 462, 470, 475, 476, 507, 516, 519, 523, 538, 541, 557, 558, 572, 578, 591, 594, 596, 614]}, "dispersion_cm-1": {"(ζ, 0, 0)": {"ζ = 0": [0, 0, 0, 92, 112, 139, 139, 141, 151, 151, 159, 200, 203, 204, 226, 226, 226, 302, 323, 323, 325, 365, 374, 374, 391, 391, 395, 425, 465, 468, 502, 504, 505, 510, 512, 513, 556, 575, 575, 585, 587, 587, 589, 596, 622], "ζ = 1/2*": [48, 49, 102, 107, 129, 137, 139, 140, 149, 149, 166, 182, 183, 199, 228, 229, 230, 279, 296, 297, 307, 334, 382, 384, 393, 424, 427, 447, 459, 462, 482, 504, 511, 511, 519, 546, 549, 567, 573, 575, 577, 589, 590, 593, 619], "ζ = 1": [87, 89, 110, 126, 127, 139, 147, 148, 149, 149, 154, 159, 182, 198, 231, 251, 252, 253, 266, 267, 278, 303, 374, 404, 409, 437, 439, 462, 470, 475, 476, 507, 516, 519, 523, 538, 541, 557, 558, 572, 578, 591, 594, 596, 614]}, "(ζ, ζ, 0)": {"ζ = 0": [0, 0, 0, 92, 112, 139, 139, 141, 151, 151, 158, 201, 203, 204, 226, 226, 226, 302, 323, 323, 325, 365, 374, 374, 391, 391, 395, 425, 467, 468, 502, 504, 505, 510, 512, 513, 556, 575, 575, 585, 587, 587, 592, 596, 619], "ζ = 1/2*": [68, 72, 107, 116, 132, 132, 146, 149, 151, 157, 165, 177, 187, 191, 218, 225, 243, 252, 285, 289, 298, 321, 388, 397, 404, 423, 433, 442, 467, 473, 477, 494, 509, 521, 535, 543, 550, 562, 565, 576, 577, 582, 593, 601, 604], "ζ = 1": [87, 89, 110, 126, 127, 139, 147, 148, 149, 149, 154, 159, 182, 198, 231, 251, 252, 253, 266, 267, 278, 303, 374, 404, 409, 437, 439, 462, 470, 475, 476, 507, 516, 519, 523, 538, 541, 557, 558, 572, 578, 591, 594, 596, 614]}, "(ζ, ζ, ζ)": {"ζ = 0": [0, 0, 0, 92, 112, 139, 139, 141, 151, 151, 158, 201, 203, 204, 226, 226, 226, 302, 323, 323, 325, 365, 374, 374, 391, 391, 395, 425, 466, 468, 502, 504, 505, 510, 512, 513, 556, 575, 575, 585, 587, 587, 591, 596, 620], "ζ = 1/4*": [43, 44, 92, 103, 116, 137, 142, 143, 150, 150, 165, 192, 194, 202, 222, 222, 224, 282, 304, 304, 314, 347, 378, 383, 402, 407, 411, 446, 462, 464, 486, 491, 503, 523, 528, 535, 551, 572, 574, 579, 582, 584, 593, 596, 609], "ζ = 1/2": [69, 72, 104, 107, 134, 144, 148, 148, 157, 158, 173, 177, 186, 187, 220, 221, 223, 253, 287, 288, 310, 325, 389, 391, 412, 417, 423, 460, 460, 467, 479, 483, 499, 536, 541, 541, 556, 565, 571, 574, 577, 578, 588, 600, 602]}}, "density_of_states": {"bin_width_cm-1": 40, "percent_of_modes": [0, 3, 6, 14, 8, 7, 4, 6, 1, 5, 6, 7, 7, 9, 14, 3]}, "mean_frequency_cm-1": 351, "mean_frequency_by_element_cm-1": {"Cu": 224, "Sn": 182, "O": 467}, "debye_temperature_of_the_mean_frequency_K": 673, "widest_gap_cm-1": 0, "zero_point_energy_meV_per_atom": 65.3, "vibrational_free_energy_meV_per_atom": {"50 K": 65, "100 K": 64, "200 K": 55, "298 K": 39, "600 K": -47, "1000 K": -217}, "vibrational_entropy_J_per_K_mol_atoms": {"50 K": 1.2, "100 K": 4.6, "200 K": 12.4, "298 K": 19.3, "600 K": 34.3, "1000 K": 46.5}, "isochoric_heat_capacity_J_per_K_mol_atoms": {"50 K": 2.8, "100 K": 7.6, "200 K": 15.1, "298 K": 19.2, "600 K": 23.2, "1000 K": 24.3}, "isochoric_specific_heat_at_298_K_J_per_g_K": 0.459, "mean_on_site_force_constant_N_per_m": {"Cu": 248, "Sn": 272, "O": 221}, "rms_displacement_along_one_axis_at_298_K_Å": {"Cu": 0.077, "Sn": 0.063, "O": 0.08}, "rms_displacement_along_one_axis_at_0_K_Å": {"Cu": 0.04, "Sn": 0.031, "O": 0.053}}, "structure": {"cell": {"a": 9.144}, "sites": [["Cu", "24d", 0, 0.25, 0.25], ["Sn", "4a", 0, 0, 0], ["O", "32f", 0.1394, 0.1394, 0.1394]], "relaxed_in": "r²SCAN", "starting_structure": "a calculated one from the Materials Project"}, "ground_state": {"method": "r²SCAN", "program": "dft", "energy_above_hull_meV_per_atom": 51, "magnetic_order": "antiferromagnetic"}, "notes_on_the_results": {"notes": ["For the interpolation, each force constant, apart from the dipoles' part, which is summed by Ewald's method, is shared among its pair's periodic images, with weights that fall as the seventh power of their distance, and the shares are then adjusted to meet Born and Huang's conditions of rotational invariance and zero stress. That leaves the modes at the superlattice's own wavevectors as they were calculated.", "The zone's boundary is listed only where a wave doubles the cell. The softest mode there has 59% of its kinetic energy on Cu, 21% on O and 19% on Sn, and moves the atoms mostly across the wavevector. Cu moves furthest.", "The spectrum has no gap wider than 6 cm⁻¹.", "The forces are those of its calculated antiferromagnetic order at 0 K.", "The dispersion's lines are in the reciprocal axes of the conventional cell, and run from Γ up to the wave that doubles the primitive cell. A point with * is interpolated, which is least sure for the lowest branches, and can make a real mode imaginary, or an imaginary one real. At ζ = 0 the longitudinal modes have their shift for that direction. The moments make some equivalent directions unlike. Each line is only one of those, and its indices don't say which.", "The remaining notes are on the crystal's structure and ground state.", "The crystal's relaxation began in space group R-3m with 15 atoms in the primitive cell, and ended within 0.03 Å of the higher symmetry of space group Fm-3m.", "In its magnetic order, a distortion shifts atoms by up to 0.08 Å, which is averaged out in the structure that is given.", "Without a U, the gap in r²SCAN of a compound with moments on an open d shell can be several times too narrow."]}, "run_times": {"this_property": ["r²SCAN single point, 56 runs (spin-polarised): from 96 s (30 atoms, 256 k-points) to 9.8 min (60 atoms, 128 k-points) on 16 vCPUs, summing to 4.8 h.", "PBEsol+U single point, 3 runs (30 atoms, spin-polarised): from 22 s (36 k-points) to 36 s (96 k-points) on 4 vCPUs (Intel Xeon), summing to 87 s.", "PBEsol+U single point (30 atoms, 128 k-points, spin-polarised): 32 s on 16 vCPUs (Intel Xeon).", "PBEsol+U search for the lowest filling of the orbitals (30 atoms, 8 k-points, spin-polarised, light settings): 30 s on 4 vCPUs (Intel Xeon).", "PBEsol+U relaxation (30 atoms, 64 k-points, spin-polarised, 6 steps): 38 s on 16 vCPUs (Intel Xeon).", "PBEsol+U single point with band energies, 3 runs (30 atoms, 96 k-points, spin-polarised): from 32 s (bands at 16 k-points) to 97 s (bands at 59 k-points) on 16 vCPUs (Intel Xeon), summing to 2.9 min.", "PBEsol+U DFPT permittivity and Born charges with their ground state (30 atoms, 64 k-points, further k-points of its own for the field's response, spin-polarised): 2.9 min on 16 vCPUs (Intel Xeon).", "phonopy, phonon spectrum and thermal properties from given force constants (15 atoms): 16 s on 4 vCPUs (Intel Xeon).", "phonopy, phonon spectrum and thermal properties from given force constants (15 atoms): 36 s on 1 vCPU (Intel Xeon).", "phonopy, phonon density of states from given force constants (15 atoms): 14 s on 1 vCPU (Intel Xeon).", "phonopy, phonon dispersion from given force constants (15 atoms): 1 s on 1 vCPU (Intel Xeon).", "Together these used 79 vCPU-hours."]}}